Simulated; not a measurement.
{"formula": "Ca5Bi6O8Cl12", "space_group": "Immm", "property": "relaxed structure and formation energy", "method": {"name": "r²SCAN", "program": "dft", "known_error": "On oxides and halides in our tests, it missed measured formation enthalpies by 0.07 eV per atom and volumes by 1% on average. Its competing phases and elements may have used any of our builds. Put on one zero, their energies agreed within 0.13 meV per atom in nine of ten, but about one magnetic run in fifty ended in another state."}, "notes": ["A learned potential took the relaxation's first steps, and DFT finished it. No distortion of lower symmetry was looked for, except any that an order of spins or orbitals brings, so the crystal may be unstable against one.", "The values with spin–orbit coupling rest on a further run, with no atom moved. All the others leave it out. In our tests on four compounds of Pb, formation energies lay 0.12 eV per atom below measured enthalpies on average without the coupling, and 0.03 below with it.", "The hull is built from a list of measured and predicted phases of these elements, in the same method. Most of those were relaxed by a learned potential and then loosely by DFT, which in a few left the potential's cell as it was.", "Without spin–orbit coupling, which lowers free atoms of Tl, Pb, Bi and Po, the cohesive energy is too high.", "A label such as Ca1 counts that element's sites, in the structure's order.", "The formation energy is relative to fcc Ca, rhombohedral Bi, O₂ molecules and Cl₂ molecules.", "Our list of phases has no other structure of this formula, so none was compared.", "The relaxed crystal is itself among the listed phases, one from the Materials Project.", "The gap in r²SCAN is typically 20 to 30% too narrow, by our tests.", "With spin–orbit coupling a gap in r²SCAN is usually too narrow, so it needn't be nearer the real one than the gap without."], "caution": "Some of these results are doubtful; see the notes after them.", "structure": {"cell": {"a": 5.526, "b": 11.094, "c": 21.864}, "sites": [["Ca", "2a", 0, 0, 0], ["Ca", "4h", 0, 0.2317, 0.5], ["Ca", "4j", 0.5, 0, 0.1914], ["Bi", "4i", 0, 0, 0.3022], ["Bi", "8l", 0, 0.2565, 0.1965], ["O", "16o", 0.2428, 0.1279, 0.2496], ["Cl", "2b", 0, 0.5, 0.5], ["Cl", "2c", 0.5, 0.5, 0], ["Cl", "4g", 0, 0.2407, 0], ["Cl", "4i", 0, 0, 0.125], ["Cl", "4j", 0.5, 0, 0.3703], ["Cl", "8l", 0, 0.2695, 0.3772]], "relaxed_in": "r²SCAN", "before_relaxation": {"source": "a calculated one from the Materials Project", "space_group": "Immm", "cell": {"a": 5.57, "b": 11.209, "c": 22.198}, "sites": [["Ca", "2a", 0, 0, 0], ["Ca", "4h", 0, 0.2308, 0.5], ["Ca", "4j", 0.5, 0, 0.1919], ["Bi", "4i", 0, 0, 0.302], ["Bi", "8l", 0, 0.2559, 0.1964], ["O", "16o", 0.2439, 0.1277, 0.2491], ["Cl", "2b", 0, 0.5, 0.5], ["Cl", "2c", 0.5, 0.5, 0], ["Cl", "4g", 0, 0.2386, 0], ["Cl", "4i", 0, 0, 0.1245], ["Cl", "4j", 0.5, 0, 0.3687], ["Cl", "8l", 0, 0.2653, 0.3777]]}}, "values": {"formation_energy_eV_per_atom": -2.081, "energy_above_hull_meV_per_atom": 0, "cohesive_energy_eV_per_atom": 4.09, "band_gap_eV": 3.58, "gap_is_direct": false, "least_direct_gap_eV": 3.79, "density_g_per_cm3": 4.97, "volume_Å3_per_atom": 21.62, "magnetic_order": "none", "formation_energy_with_spin_orbit_eV_per_atom": -1.992, "band_gap_with_spin_orbit_eV": 3.19, "least_direct_gap_with_spin_orbit_eV": 3.41, "dimensions_of_bonding": 3, "is_polar": false, "nearest_neighbours_Å": {"Bi–O": 2.25, "Ca–O": 2.38, "Ca–Cl": 2.57, "Bi–Cl": 3.07}, "neighbours": {"Ca1": "6 Cl (2 at 2.67, 2 at 2.73 and 2 at 2.76 Å) [CaCl₆ octahedron]", "Ca2": "6 Cl at 2.57 to 2.98 Å [CaCl₆ octahedron, uneven bonds, angles 81 to 99°]", "Ca3": "4 O at 2.38 Å and 4 Cl (2 at 2.96 and 2 at 3.12 Å)", "Bi1": "4 O at 2.27 Å and 2 Cl at 3.14 Å [2 more Cl at 3.41 Å]", "Bi2": "4 O (2 at 2.25 and 2 at 2.28 Å) and 4 Cl (1 at 3.07, 2 at 3.21 and 1 at 3.25 Å)", "O": "3 Bi (1 at 2.25, 1 at 2.27 and 1 at 2.28 Å) and 1 Ca at 2.38 Å", "Cl1": "4 Ca (2 at 2.76 and 2 at 2.98 Å)", "Cl2": "2 Ca at 2.57 Å (180° apart)", "Cl3": "3 Ca (1 at 2.67 and 2 at 2.78 Å)", "Cl4": "3 Ca (1 at 2.73 and 2 at 3.12 Å) and 2 Bi at 3.25 Å", "Cl5": "4 Bi (2 at 3.07 and 2 at 3.14 Å)", "Cl6": "2 Ca at 2.72 and 2.96 Å and 2 Bi at 3.21 Å"}, "shortest_distances_of_other_pairs_Å": {"Bi–Bi": 3.62, "Ca–Bi": 3.65}, "lowest_mixture_of_other_formulas": [{"formula": "BiOCl", "space_group": "P4/nmm", "share_of_atoms": 0.387, "formation_energy_eV_per_atom": -1.415, "structure_is_from": "the Materials Project"}, {"formula": "CaBiO2Cl", "space_group": "P2_1/m", "share_of_atoms": 0.323, "formation_energy_eV_per_atom": -2.236, "structure_is_from": "the Materials Project"}, {"formula": "CaCl2", "space_group": "Pbcn", "share_of_atoms": 0.29, "formation_energy_eV_per_atom": -2.74, "structure_is_from": "the Materials Project"}], "energy_above_that_mixture_meV_per_atom": -16}, "notes_on_the_results": {"notes": ["Through its 6 Cl, Ca1 shares edges with 4 Ca, and corners with 6 Ca (Ca–Cl–Ca 118 to 180°) and 4 Bi. Through its 6 Cl, Ca2 shares edges with 2 Ca, and corners with 6 Ca (Ca–Cl–Ca 129 to 180°) and 4 Bi. Through its 4 O and 4 Cl, Ca3 shares faces with 4 Bi, edges with 4 Bi, and corners with 6 Ca. Through its 4 O and 2 Cl, Bi1 shares edges with 2 Ca and 6 Bi, and corners with 2 Bi (Bi–Cl–Bi 123°). Through its 4 O and 4 Cl, Bi2 shares faces with 2 Ca, edges with 1 Ca and 5 Bi, and corners with 3 Ca and 4 Bi.", "No moments survive from a start with parallel spins.", "The band gap is indirect, from the zone-boundary point k = (0.5, 0.5, 0.5) to Γ. The least direct gap lies at Γ. Here k is in the reciprocal axes of the conventional cell.", "Its band edges weren't searched for again with spin–orbit coupling, so its gap with that may be too wide."]}, "run_times": {"relaxation_and_ground_state": ["The learned potential PET-MAD, first guess at the structure, which DFT may not use (31 atoms): 14 s on 4 vCPUs (Intel Xeon).", "r²SCAN single point, 2 runs (31 atoms): 26 s (15 k-points) and 30 s (16 k-points, spin-polarised) on 4 vCPUs (Intel Xeon).", "r²SCAN relaxation, 2 runs (31 atoms): 72 s (16 k-points, 6 steps) and 78 s (64 k-points, 2 steps) on 4 vCPUs (Intel Xeon).", "r²SCAN single point with band energies, 2 runs (31 atoms, 16 k-points): 21 s (bands at 28 k-points) and 34 s (bands at 35 k-points) on 16 vCPUs (Intel Xeon).", "r²SCAN+SOC single point with band energies (31 atoms, 15 k-points, bands at 11 k-points): 42 s on 16 vCPUs (Intel Xeon).", "Together these used 41 vCPU-minutes."]}}